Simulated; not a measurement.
{"formula": "Ba3CuZn3", "space_group": "C2/m", "property": "Bader charges", "method": {"name": "r²SCAN, with Bader's analysis of the density", "program": "our DFT code", "known_error": "In our tests on over 100 crystals, our DFT code's and VASP's mean charges of an element differed by 0.01 e in the median, and by about 0.3 e at most, in perchlorates, where our DFT code's match a calculation with all the electrons."}, "notes": ["Sites are numbered by element in the order of the structure's list, and are given only where an element's atoms differ by 0.05 e or more.", "A Bader charge is not an oxidation state: in a salt it's usually smaller, and in an alloy it also counts how the atoms share the space.", "Our own script averages the atoms' charges, and gives any maximum of the density on a bond between two like atoms of a non-metal or metalloid to those atoms.", "Electrons between the atoms, as in an electride, count as an atom's unless the density has a maximum there."], "values": {"mean_charges_e": {"Ba": 1.03, "Cu": -0.7, "Zn": -0.8}, "charges_of_unlike_sites_e": {"Ba1": 1.08, "Ba2": 1.0, "Ba3": 1.02, "Zn1": -0.46, "Zn2": -1.02, "Zn3": -0.92}, "mean_basin_volumes_Å3": {"Ba": 32.9, "Cu": 22.9, "Zn": 31.3}}, "structure": {"cell": {"a": 12.165, "b": 4.549, "c": 16.658, "beta": 110.89}, "sites": [["Ba", "4i", 0.024, 0, 0.3973], ["Ba", "4i", 0.1007, 0, 0.9173], ["Ba", "4i", 0.2517, 0, 0.2407], ["Cu", "4i", 0.2686, 0, 0.603], ["Zn", "4i", 0.3086, 0, 0.4587], ["Zn", "4i", 0.4039, 0, 0.9205], ["Zn", "4i", 0.44, 0, 0.7517]], "relaxed_in": "r²SCAN", "starting_structure": "a calculated one from the Alexandria database"}, "ground_state": {"method": "r²SCAN", "program": "our DFT code", "energy_above_hull_meV_per_atom": 47, "magnetic_order": "none"}, "run_times": {"this_property": ["Our DFT code, r²SCAN single point with Bader charges (14 atoms, 225 k-points): 31 s on 16 vCPUs (AMD EPYC)."]}}